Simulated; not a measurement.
{"formula": "Mn2Te3", "space_group": "C2/m", "property": "orbital make-up of the electronic states", "method": {"name": "r²SCAN+rVV10, with Löwdin's projections of the states", "program": "our DFT code", "known_error": "In our tests on 61 crystals, our DFT code and VASP agreed within 0.05 eV on a centre and 1 point on a share nine times in ten, but another choice of orbitals often changes a share by 10 to 60% of itself, and typically moves a centre by 0.1 eV, or by 0.3 for an early metal's d and 0.7 for a metal's p."}, "notes": ["Our DFT code projects the states on free atoms' orbitals, made orthogonal by Löwdin's method, and our own script averages over energy, so counts and shares are approximate.", "A shell's centre is the mean energy of the middle 80% of its filled states, over all its element's atoms, and its marks are the means around their 10% and 90% points. Its count includes its share of the bonds, so a formally empty shell has one too.", "Energies are from the Fermi level, and states are counted down to −12 eV, or −17 for Te 5s and Te 5p. A shell may have gaps between its marks, so its centre is a mean and needn't be a level. Weight in a distant band can pull a mark far out, and the centre too.", "Densities of states are of both spins, and are converged to about 5%, except beside narrow peaks and in dips. Those at the Fermi level are averaged over about 0.1 eV, so beside a steep edge they take in its tail.", "The rest of the states lies in shells that aren't named, such as most elements' outer s, or in no orbital, as between the atoms. Most metals' empty p shells aren't projected on, so their neighbours' counts and shares take in part of that weight.", "These states are calculated without spin–orbit coupling, which would split Te 5p.", "The remaining notes are on the crystal's structure and ground state.", "r²SCAN+rVV10 can give a metal moments that are too large, or that the real one lacks, and can choose the wrong order.", "r²SCAN's large moments on Mn made several metals' volumes over 5% too large in our tests."], "structure": {"cell": {"a": 6.841, "b": 11.9, "c": 6.913, "beta": 110.25}, "sites": [["Mn", "2a", 0, 0, 0], ["Mn", "2d", 0, 0.5, 0.5], ["Mn", "4g", 0, 0.341, 0], ["Te", "4i", 0.2492, 0, 0.74], ["Te", "8j", 0.2488, 0.3358, 0.7617]], "relaxed_in": "r²SCAN+rVV10", "starting_structure": "a calculated one from the Alexandria database"}, "values": {"filled_shells": {"Mn 3d": {"electrons_per_atom": 5.4, "centre_eV": -3.69, "lower_mark_eV": -4.8, "upper_mark_eV": -2.0}, "Te 5s": {"electrons_per_atom": 1.9, "centre_eV": -11.38, "lower_mark_eV": -12.2, "upper_mark_eV": -8.5}, "Te 5p": {"electrons_per_atom": 4.6, "centre_eV": -2.95, "lower_mark_eV": -5.1, "upper_mark_eV": -0.9}}, "states_at_the_fermi_level_per_eV_per_atom": 0.31, "mean_states_per_eV_per_atom_in_ranges_from_the_fermi_level": {"−1.5 to 0 eV": 0.44, "−0.3 to 0 eV": 0.31, "0 to 0.3 eV": 0.32, "0 to 1.5 eV": 0.6}, "shares_at_the_fermi_level_percent": {"Te 5p": 78, "Mn 3d": 16, "Te 5s": 1, "the rest": 5}, "states_at_the_fermi_level_per_eV_per_atom_of_its_element": {"Mn 3d": 0.12, "Te 5s": 0.006, "Te 5p": 0.4}}, "ground_state": {"method": "r²SCAN+rVV10", "program": "our DFT code", "energy_above_hull_meV_per_atom": 13, "magnetic_order": "ferromagnetic"}, "notes_on_the_results": {"notes": ["Within 1.5 eV of the Fermi level the density of states, per eV and atom and averaged over about 0.1 eV, is highest (1.27) at the upper end of that range. Within 1.5 eV of the Fermi level it is lowest (0.30) at +0.05 eV."]}, "run_times": {"this_property": ["Our DFT code, r²SCAN+rVV10 single point with density of states (10 atoms, 294 k-points, 1,440-point k-mesh for the density of states, spin-polarised): 79 s on 16 vCPUs (AMD EPYC)."]}}